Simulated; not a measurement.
{"formula": "SrCu4Ag", "space_group": "Cmmm", "property": "Bader charges", "method": {"name": "r²SCAN, with Bader's analysis of the density", "program": "our DFT code", "known_error": "In our tests on over 100 crystals, our DFT code's and VASP's mean charges of an element differed by 0.01 e in the median, and by about 0.3 e at most, in perchlorates, where our DFT code's match a calculation with all the electrons."}, "notes": ["A Bader charge is not an oxidation state: in a salt it's usually smaller, and in an alloy it also counts how the atoms share the space.", "Our own script averages the atoms' charges, and gives any maximum of the density on a bond between two like atoms of a non-metal or metalloid to those atoms.", "Electrons between the atoms, as in an electride, count as an atom's unless the density has a maximum there."], "structure": {"cell": {"a": 5.076, "b": 9.696, "c": 4.094}, "sites": [["Sr", "2a", 0, 0, 0], ["Cu", "4f", 0.25, 0.25, 0.5], ["Cu", "4i", 0, 0.3092, 0], ["Ag", "2c", 0.5, 0, 0.5]], "relaxed_in": "r²SCAN", "starting_structure": "a calculated one from the Materials Project"}, "values": {"mean_charges_e": {"Sr": 1.37, "Cu": -0.23, "Ag": -0.44}, "mean_basin_volumes_Å3": {"Sr": 18.0, "Cu": 15.3, "Ag": 21.7}}, "ground_state": {"method": "r²SCAN", "program": "our DFT code", "energy_above_hull_meV_per_atom": 33, "magnetic_order": "none"}, "run_times": {"this_property": ["Our DFT code, r²SCAN single point with Bader charges (6 atoms, 840 k-points): 26 s on 4 vCPUs (AMD EPYC)."]}}